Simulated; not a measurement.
{"film": "amorphous In–Ga–Zn oxide (In:Ga:Zn = 5:1:3)", "defect": "one added O", "series": "Added O atoms in amorphous In–Ga–Zn oxide (In:Ga:Zn = 5:1:3), from site to site", "method": "Plane-wave PAW DFT in our DFT code, at the one k-point (¼, ¼, ¼) and at the film's own fixed lattice. r²SCAN found the structures, with the middle of a smooth cutoff at 330 eV in the searches and then at 540 eV. HSE06, DD-PBE0 and HISS are single points at those structures, at 510 eV. DD-PBE0 has 1/ε∞ = 0.255 of exact exchange, by the film's calculated ε∞, and HISS is a double range-separated hybrid. An even number of electrons was relaxed without spin, and then tested for a lower magnetic state in r²SCAN, but in the hybrids only at a peroxide's saddles with a narrow gap. \"HSE06, relaxed\" is no single point, but has each structure converged again in HSE06. At each charge DFT relaxed starting structures about the site. Where a first round of those gave a form of the wanted sort, with an even number of electrons, a learned potential proposed more. The lowest form of that sort was taken, which needn't be the lowest in the cell. Where hops were searched, it then settled, step by step, into any lower minimum that it reaches with its charge kept, either over less than 0.2 eV or, if that minimum is no hop away, by a way no higher than its lowest hop. The film wasn't annealed about it. At −2 the added O is an oxide ion like the rest, and is taken to be the one that is left over when all O are matched to the perfect film's sites by the least movement. At 0 two O are bonded, as a peroxide. The first starts lay within about 3.5 Å of the chosen O, and were followed wherever they relaxed to. The charge −1, which has one hole within 4.2 Å of the added O, was searched from their forms. A single hole counts as trapped if two atoms have at least 0.45 of its spin in r²SCAN, by Hirshfeld's moments. r²SCAN tends to spread a hole, and to distort the film too little about it. It may find none where a hybrid would, and the hybrids' single points may bind one too weakly. That, or a missed form, would make the correlation energy U too low. So a hole was also relaxed in HSE06 directly, with the metals pushed back from one O near the defect, and the spin set there. It began from r²SCAN's lowest minimum, or from the form with no hole, and r²SCAN's starts may include its result. In \"HSE06, relaxed\", levels and comparisons between sites take the lower of the two forms, unless that hole went over 4.2 Å away. Where it's over 0.1 eV the lower, those comparisons leave out the other methods' values that involve this charge, as a film's means always do. They leave out those values in every method where HSE06's hole didn't stay at the defect, and r²SCAN's lies over 0.2 eV above one that spread or went elsewhere. A formation energy has the Fermi level at the same method's conduction edge, counts O from ½O₂ at rest, and has Kumagai and Oba's correction for a charge's images. A level (q/q′) is the Fermi level at which those charges' lowest forms tie. Unless they say otherwise, levels are counted from the same method's conduction edge in the perfect cell, with its atoms at rest, so a positive one is in the band. The valence edge is that cell's highest filled level, and a level under it means that the holes would rather be in the band. Two charges' forms may lie at different places, and what is calculated from both then includes the energy of that move. The edges are from a 2×2×2 mesh through Γ. Electrons that spread over more than a quarter of the atoms are the band's, and give no value. Atoms' charges and spins, lengths and harmonic wavenumbers are r²SCAN's, the last with all but the defect's own atoms held. A free energy adds the ideal gases, those atoms' modes and an O₂'s spin states, less the chosen O's three modes for each O of the film that those atoms include or replace, and no other change in the film's vibrations or edges. To see whether the glass itself had relaxed, each of r²SCAN's forms was undone and relaxed, which can miss a gain. A form one hop away wasn't, and may include one. It's the end of a hop that was recorded, and others may end lower. In, Ga and Zn count as bonded to O, F or N within 2.65, 2.35 and 2.5 Å, and to Cl within 0.35 more. Two anions are bonded within 2.1 Å, or 2.3 with Cl. A metal's count of O leaves out an added O₂. Its bond to O is broken or made if it passes that length by 0.15 Å on both sides. Coordinates are in Å from the middle of the defect's anions, or from the O that has most of a lone hole, as are a form's distances to the chosen site and to other forms. The film's change leaves out any atom that is added or taken out, with its bonds.", "film's_making": "The film is modelled by 6 cubic, periodic and stoichiometric cells of 168 atoms, with no surface and no hydrogen of their own. A learned potential cooled each from a melt, at 10 K/ps from 1,900 to 700 K, at no pressure. 2 more of this film's cells were dropped for beginning to crystallise. r²SCAN relaxed the cells to zero pressure, though a cube keeps a shear stress of about 1 GPa, and aged them: it put a vacancy (neutral, and +2) or a proton at each O, or a hydride beside each metal atom, relaxed, undid that and relaxed again, and kept any form that was over 0.04 eV lower with no O–O or metal–metal bond. A wider search can still find lower ones. A sputtered or ALD film isn't made so, and its structure may differ.", "known_errors": "At 30 sites of ten such defects in three compositions, r²SCAN's search was repeated with up to twice the starts and other random shakes. Of their 55 forms, 51 kept their energy within 0.05 eV. The other four differed by 0.3 to 0.5 eV (20 to 35% of r²SCAN's mean gap), two each way, so a search can miss a lower form. In cells four times as large, relaxed again in r²SCAN at the lower cutoff and with no new search, 55 formation energies moved by 0.13 eV, and 39 levels by 0.12 (root mean squares; both about 9% of that gap). Those of charged added O, of two holes and of two trapped electrons moved by up to 0.5. At the same structures, 16 r²SCAN levels differed in VASP by 0.04 eV, and 47 formation energies by 0.08 (root mean squares; 3 and 6% of that gap). From each method's conduction edge, 27 two-electron levels of added O, and of N, F or Cl in an O's place, lay on average 0.60 eV higher in r²SCAN than in the RPA with G₀W₀'s edge, and 0.42 higher in HSE06 (20 and 14% of G₀W₀'s gap). DD-PBE0's and HISS's differed from the RPA's by 2 and 4% of it (root mean squares).", "lab_check": "No energy or level of this defect in an amorphous film was compared with a measurement, so those and their trends with composition are unchecked. We found no sound measured energy of a peroxide of In, Ga or Zn. In crystals, the enthalpies of making Li₂O₂, SrO₂ and BaO₂ from their metals' oxides and O₂ were compared with measured ones, at 298 K and with r²SCAN's harmonic modes. HSE06's were too high by 0.29 eV for each added O (a root mean square; 49% of their size), which misses our bar of 0.2 eV, DD-PBE0's by 49%, HISS's by 41% and r²SCAN's by 27%. HSE06's changes between metals were off by 17% of the measured changes, within our bar of 50%. HSE06's gap of amorphous InGaZnO₄ is 21% under measured ones, and DD-PBE0's and HISS's are 8 to 9% over.", "cell": {"atoms": "In40 Ga8 Zn24 O96", "side_Å": 12.89, "film's_density_g/cm³": 6.31}, "site": "cell 6, site 122, an O that was chosen at random, apart from its cell's others", "cell's_gap_eV": {"r²SCAN": 1.07, "HSE06": 2.14, "DD-PBE0": 2.88, "HISS": 3.07, "HSE06, relaxed": 2.16}, "calculated_static_permittivity_in_the_correction": 14.3, "charges": [{"charge": "0", "starting_structures": "48", "it_is": "a peroxide ion", "bonds": ["O–O at 1.469 Å"], "its_anions": [{"atom": "O", "its_metals_(and_how_many_O_each_has)": "Ga at 1.87 Å (4 O), In at 2.20 Å (6 O)", "Bader_charge_e": -0.76}, {"atom": "O", "its_metals_(and_how_many_O_each_has)": "Zn at 1.98 Å (4 O), Zn at 2.07 Å (6 O)", "Bader_charge_e": -0.68}], "from_the_chosen_site_Å": 2.99, "film's_change": {"furthest_move": "O by 0.65 Å", "move_over_0.5_Å": "2 O", "bonds_broken": "1 In–O and 2 Zn–O", "bonds_made": "1 In–O and 1 Zn–O"}, "its_own_atoms'_wavenumbers_cm⁻¹": [917, 599, 413, 323, 264, 179], "to_add_for_a_free_energy_eV": {"against": "0.2 bar of O₂"}}, {"charge": "−1", "starting_structures": "15", "its_anions": [{"atom": "O", "Bader_charge_e": -1.28, "spin": 0.05}], "atoms_with_at_least_0.1_of_the_hole's_spin": [{"atom": "O", "its_metals_(and_how_many_O_each_has)": "Zn at 2.00 Å (4 O), In at 2.21 Å (6 O), In at 2.34 Å (5 O)", "Bader_charge_e": -0.97, "spin": 0.54, "is_the_defect's_own_atom": false}, {"atom": "O", "its_metals_(and_how_many_O_each_has)": "Zn at 1.91 Å (4 O), In at 2.13 Å (6 O), In at 2.13 Å (6 O)", "Bader_charge_e": -1.1, "spin": 0.29, "from_the_first_Å": 2.35, "is_the_defect's_own_atom": false}], "from_the_chosen_site_Å": 4.94, "film's_change": {"furthest_move": "O by 1.38 Å", "move_over_0.5_Å": "5 O, 1 Zn and 1 In", "bonds_broken": "2 In–O and 2 Zn–O", "bonds_made": "3 In–O and 2 Zn–O"}, "of_which_the_images'_correction_in_r²SCAN_eV": 0.1, "the_hole_as_it_relaxed_in_HSE06_directly,_with_that_method's_lengths_and_spins": {"its_anions": [{"atom": "O", "its_metals_(and_how_many_O_each_has)": "In at 2.12 Å (6 O), Zn at 2.13 Å (6 O), In at 2.22 Å (6 O), In at 2.44 Å (6 O)", "spin": 0.31}], "atoms_with_at_least_0.1_of_the_hole's_spin": [{"atom": "O", "its_metals_(and_how_many_O_each_has)": "Zn at 1.96 Å (4 O), In at 2.14 Å (6 O), In at 2.38 Å (6 O)", "spin": 0.62, "is_the_defect's_own_atom": false}, {"atom": "O", "its_metals_(and_how_many_O_each_has)": "In at 2.12 Å (6 O), Zn at 2.13 Å (6 O), In at 2.22 Å (6 O), In at 2.44 Å (6 O)", "spin": 0.31, "from_the_first_Å": 2.3, "is_the_defect's_own_atom": true}], "from_the_chosen_site_Å": 5.01, "from_the_other_charges'_forms_Å": {"0": 5.2, "−2": 0.2}, "film's_change": {"furthest_move": "O by 1.03 Å", "move_over_0.5_Å": "2 O", "bonds_broken": "1 In–O", "bonds_made": "1 In–O"}}}, {"charge": "−2", "starting_structures": "39", "it_is": "an oxide ion", "its_anions": [{"atom": "O", "its_metals_(and_how_many_O_each_has)": "Zn at 2.01 Å (6 O), In at 2.16 Å (6 O), In at 2.19 Å (6 O), In at 2.24 Å (6 O)", "Bader_charge_e": -1.3}], "from_the_chosen_site_Å": 4.87, "film's_change": {"furthest_move": "O by 1.12 Å", "move_over_0.5_Å": "5 O, 1 Zn and 1 In", "bonds_broken": "2 In–O and 2 Zn–O", "bonds_made": "3 In–O and 2 Zn–O"}, "its_own_atoms'_wavenumbers_cm⁻¹": [523, 466, 315], "highest_filled_Kohn–Sham_level,_where_it's_over_the_valence_edge_and_lies_at_the_defect,_from_the_conduction_edge_eV": {"r²SCAN": -0.53, "HSE06": -1.54, "DD-PBE0": -2.28, "HISS": -2.46, "HSE06, relaxed": -1.6}, "of_which_the_images'_correction_in_r²SCAN_eV": 0.37, "to_add_for_a_free_energy_eV": {"against": "0.2 bar of O₂"}}], "between_the_charges'_forms_in_r²SCAN_Å": {"0 and −1": 5.3, "0 and −2": 5.2, "−1 and −2": 0.2}, "levels_from_the_conduction_edge_eV": {"(0/−2)": {"HSE06, relaxed": -0.52}, "(0/−1)": {"HSE06, relaxed": -0.31}, "(−1/−2)": {"HSE06, relaxed": -0.72}}, "those_levels_over_the_valence_edge_eV": {"(0/−2)": {"HSE06, relaxed": 1.64}, "(0/−1)": {"HSE06, relaxed": 1.85}, "(−1/−2)": {"HSE06, relaxed": 1.44}}, "correlation_energy_U,_the_second_electron's_level_less_the_first's_eV": {"HSE06, relaxed": -0.41}, "stablest_of_these_charges_at_the_conduction_edge,_before_any_hop": {"r²SCAN": "−2", "HSE06": "−2", "DD-PBE0": "−2", "HISS": "−2", "HSE06, relaxed": "−2"}, "those_methods_agree_on_it": true, "notes": ["At charge −2, this is the form into which it settled while its hops were searched, 0.02 eV under the first search's lowest in r²SCAN.", "At charge −1, the film doesn't go back once the defect is undone, but in r²SCAN stays 0.26 eV over where it began.", "At charge −2, the film doesn't go back once the defect is undone, but in r²SCAN stays 0.33 eV over where it began."], "note_on_the_runs": "A run of rough relaxations has up to four, with the time of all and the steps of the longest.", "run_times": ["rough r²SCAN relaxations of a search, in our DFT code, 46 runs (168 to 169 atoms): 116 to 1,002 s each on 4 vCPUs (AMD EPYC, AMD EPYC 9755, Intel Xeon).", "relaxations with a learned potential, and not DFT, 2 runs (169 atoms): 6 to 9 s each on one shared H100.", "r²SCAN relaxation and single point, in our DFT code, 11 runs (168 to 169 atoms): 216 to 707 s each on 8 vCPUs (AMD EPYC, AMD EPYC 9755).", "single points in HSE06, DD-PBE0, HISS, with the search for lower states, in our DFT code, 5 runs (169 atoms): 43 to 117 s each on one H100.", "HSE06 relaxation and single point, in our DFT code, 7 runs (169 atoms): 22 to 94 s each on one H100.", "r²SCAN force constants by finite differences, in our DFT code, 4 runs (168 to 169 atoms): 253 to 711 s each on 8 vCPUs (AMD EPYC, AMD EPYC 9755).", "the molecule O₂ in each method, in our DFT code (2 atoms): 43 s on one H200.", "rough r²SCAN relaxations of a search, in our DFT code (168 atoms): 57 s on 8 vCPUs (AMD EPYC).", "single points in HSE06, DD-PBE0, HISS, with the search for lower states, in our DFT code (168 atoms): 61 s on one H200.", "HSE06 relaxation and single point, in our DFT code (168 atoms): 23 s on one H200.", "single points in r²SCAN, HSE06, DD-PBE0, HISS, with the search for lower states, in our DFT code (168 atoms): 125 s on one H200.", "single points in HSE06, with the search for lower states, in our DFT code (168 atoms): 42 s on one H200."]}